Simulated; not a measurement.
{"formula": "BaP10", "space_group": "Cmc2_1", "property": "elastic stiffness", "method": {"name": "r²SCAN, from the stresses under strains of about 1% with the atoms relaxed, at 0 K", "program": "dft", "known_error": "In our tests of r²SCAN on semiconductors and insulators without moments, the bulk modulus was typically 6% from the measured one (167 crystals), and the shear modulus 4%, mostly too high (57)."}, "notes": ["The constants are the independent ones, in Voigt's notation, with x along a and y in the plane of a and b.", "The first three moduli are a polycrystal's, as Hill's means of Reuss's and Voigt's bounds, and they give the sound speeds and the Debye temperature. The hydrostatic bulk modulus is a single crystal's, in the limit of zero pressure. The minimum conductivity is Cahill's estimate of what vibrations alone would carry in the same solid fully disordered, at high temperature, and isn't the crystal's.", "An elastically stable crystal can still have unstable vibrations.", "The remaining notes are on the crystal's structure and ground state.", "The gap in r²SCAN is typically 20 to 30% too narrow, by our tests."], "caution": "Some of these results are doubtful; see the notes after them.", "values": {"bulk_modulus_GPa": 29.9, "shear_modulus_GPa": 21.0, "young_modulus_GPa": 51.0, "poisson_ratio": 0.22, "elastically_stable": true, "elastic_constants_GPa": {"C11": 155, "C12": 9.0, "C13": 8.0, "C22": 40.9, "C23": 9.0, "C33": 57.4, "C44": 15.5, "C55": 22.5, "C66": 9.5}, "density_g_per_cm3": 2.94, "hydrostatic_bulk_modulus_GPa": 25.9, "bulk_modulus_bounds_GPa": [25.9, 33.9], "shear_modulus_bounds_GPa": [17.3, 24.6], "universal_anisotropy_index": 2.4, "bulk_over_shear_modulus": 1.43, "young_moduli_along_x_y_z_GPa": [152, 39.1, 55.2], "linear_compressibilities_along_x_y_z_per_TPa": [4.57, 20.5, 13.6], "longitudinal_sound_speed_km_per_s": 4.44, "transverse_sound_speed_km_per_s": 2.67, "mean_sound_speed_km_per_s": 2.95, "debye_temperature_K": 309, "minimum_lattice_thermal_conductivity_W_per_m_K": 0.67}, "structure": {"cell": {"a": 6.485, "b": 12.864, "c": 12.119}, "sites": [["Ba", "4a", 0, 0.1868, 0], ["P", "4a", 0, 0.0682, 0.4482], ["P", "4a", 0, 0.0907, 0.726], ["P", "4a", 0, 0.1879, 0.5779], ["P", "4a", 0, 0.3901, 0.4005], ["P", "4a", 0, 0.4087, 0.2234], ["P", "4a", 0, 0.4471, 0.9404], ["P", "8b", 0.2453, 0.3746, 0.8409], ["P", "8b", 0.2496, 0.0228, 0.1906]], "relaxed_in": "r²SCAN", "starting_structure": "a calculated one from the Materials Project"}, "ground_state": {"method": "r²SCAN", "program": "dft", "energy_above_hull_meV_per_atom": 0, "magnetic_order": "none"}, "notes_on_the_results": {"notes": ["The crystal is so anisotropic that its polycrystal's shear modulus, and what follows from that, is only a rough guide."]}, "run_times": {"this_property": ["r²SCAN relaxation in a fixed cell for the elastic constants, 7 runs (22 atoms, 48 k-points): from 17 s (3 steps) to 84 s (6 steps) on 16 vCPUs, summing to 4.5 min."]}}